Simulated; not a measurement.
{"formula": "Sc2CuGe2", "space_group": "P4/mbm", "property": "relaxed structure and formation energy", "method": {"name": "r²SCAN", "program": "dft", "known_error": "On alloys and other crystals with few anions or none in our tests, it missed measured formation enthalpies by 0.05 eV per atom and volumes by 1.5% on average. Its competing phases and elements may have used any of our builds. Put on one zero, their energies agreed within 0.13 meV per atom in nine of ten, but about one magnetic run in fifty ended in another state."}, "notes": ["A learned potential took the relaxation's first steps, and DFT finished it. No distortion of lower symmetry was looked for, except any that an order of spins or orbitals brings, so the crystal may be unstable against one.", "The hull is built from a list of measured and predicted phases of these elements, in the same method. Most of those were relaxed by a learned potential and then loosely by DFT, which in a few left the potential's cell as it was.", "In our tests the cohesive energies of 22 transition metals missed by 0.4 eV per atom on average, and a compound carries its elements' errors in proportion.", "The states at the Fermi level are averaged over about 0.1 eV.", "The formation energy is relative to hcp Sc (ferromagnetic in r²SCAN, unlike the real metal; the moments lower that metal by about 40 meV per Sc atom), fcc Cu and diamond Ge.", "Our list of phases has no other structure of this formula, so none was compared."], "values": {"formation_energy_eV_per_atom": -0.69, "energy_above_hull_meV_per_atom": 93, "cohesive_energy_eV_per_atom": 4.63, "band_gap_eV": 0.0, "states_at_fermi_level_per_eV_per_atom": 0.49, "unenhanced_sommerfeld_coefficient_mJ_per_K2_per_mol_of_atoms": 1.15, "density_g_per_cm3": 5.67, "volume_Å3_per_atom": 17.49, "magnetic_order": "none", "dimensions_of_bonding": 3, "is_polar": false, "nearest_neighbours_Å": {"Ge–Ge": 2.5, "Cu–Ge": 2.55, "Sc–Ge": 2.71}, "neighbours": {"Sc": "6 Ge (2 at 2.71 and 4 at 2.88 Å), 4 Cu at 3.17 Å and 5 Sc (1 at 3.19 and 4 at 3.43 Å)", "Cu": "4 Ge at 2.55 Å and 8 Sc at 3.17 Å [cuboctahedron]", "Ge": "1 Ge at 2.50 Å, 2 Cu at 2.55 Å and 6 Sc (2 at 2.71 and 4 at 2.88 Å)"}, "lowest_mixture_of_other_formulas": [{"formula": "ScCuGe", "space_group": "P6_3mc", "share_of_atoms": 0.6, "formation_energy_eV_per_atom": -0.708, "structure_is_by_analogy": true}, {"formula": "ScGe", "space_group": "Cmcm", "share_of_atoms": 0.4, "formation_energy_eV_per_atom": -0.895, "structure_is_from": "the Materials Project"}], "energy_above_that_mixture_meV_per_atom": 93}, "structure": {"cell": {"a": 6.543, "c": 4.086}, "sites": [["Sc", "4g", 0.1722, 0.6722, 0], ["Cu", "2b", 0, 0, 0.5], ["Ge", "4h", 0.3649, 0.8649, 0.5]], "relaxed_in": "r²SCAN", "before_relaxation": {"source": "a calculated one from the Alexandria database", "space_group": "P4/mbm", "cell": {"a": 6.585, "c": 4.105}, "sites": [["Sc", "4g", 0.1714, 0.6714, 0], ["Cu", "2b", 0, 0, 0.5], ["Ge", "4h", 0.3639, 0.8639, 0.5]]}}, "notes_on_the_results": {"notes": ["No lower state came from starting with parallel or opposed spins."]}, "run_times": {"relaxation_and_ground_state": ["The learned potential PET-MAD, first guess at the structure, which DFT may not use (10 atoms): 14 s on 4 vCPUs (AMD EPYC).", "r²SCAN single point, 11 runs: from 10 s (10 atoms, 180 k-points, light settings) to 51 s (10 atoms, 180 k-points, spin-polarised, light settings) on 4 vCPUs (Intel Xeon), summing to 5.1 min.", "r²SCAN single point (20 atoms, 96 k-points, spin-polarised, light settings): 18 s on 16 vCPUs (Intel Xeon).", "r²SCAN relaxation (10 atoms, 216 k-points, 5 steps): 26 s on 4 vCPUs (Intel Xeon).", "r²SCAN single point with band energies (10 atoms, 250 k-points, bands at 138 k-points): 15 s on 16 vCPUs (Intel Xeon).", "Together these used 32 vCPU-minutes."]}}